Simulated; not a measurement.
{"formula": "BF3", "space_group": "P2_1/c", "property": "band gap under pressure", "method": {"name": "r²SCAN+rVV10, from cells of slightly less and more volume with the shape and atoms relaxed, at 0 K", "program": "dft", "known_error": "In our tests of r²SCAN on nine mostly stiff crystals without moments, the gap's dE/d ln V was on average 1.0 eV from the measured one and its dE/dP 7 meV per GPa, though a soft crystal's error per GPa can be many times that."}, "notes": ["Its molecules, chains or layers are only weakly bound to one another, so the modulus, and any slope per GPa, is rough.", "The remaining notes are on the crystal's structure and ground state.", "In a crystal of molecules, the gap in r²SCAN+rVV10 was typically 35 to 45% narrower than by G₀W₀ in our tests."], "caution": "The crystal's structure or ground state is in some doubt; see the notes after the results.", "structure": {"cell": {"a": 4.441, "b": 13.515, "c": 6.96, "beta": 106.91}, "sites": [["B", "4e", -0.0015, 0.1155, 0.2371], ["B", "4e", 0.3516, 0.6356, 0.7837], ["F", "4e", 0.0575, 0.1178, 0.0621], ["F", "4e", 0.2657, 0.578, 0.2483], ["F", "4e", 0.2074, 0.1516, 0.3971], ["F", "4e", 0.2288, 0.7165, 0.8364], ["F", "4e", 0.2577, 0.549, 0.8315], ["F", "4e", 0.4382, 0.1419, 0.8137]], "relaxed_in": "r²SCAN+rVV10", "starting_structure": "a measured one from the Crystallography Open Database"}, "values": {"gap_slope_with_pressure_meV_per_GPa": 140, "gap_slope_with_log_volume_eV": -1.52, "least_direct_gap_slope_with_log_volume_eV": -2.03, "hydrostatic_bulk_modulus_GPa": 10.9}, "ground_state": {"method": "r²SCAN+rVV10", "program": "dft", "energy_above_hull_meV_per_atom": 0, "band_gap_eV": 9.35, "magnetic_order": "none"}, "notes_on_the_results": {"notes": ["With 2% less and more volume (steps of 0.02 in ln V), and the shape and atoms relaxed, the pressure changes by +0.23 and −0.20 GPa, which is a bulk modulus of 10.9 GPa. Each 1% of volume changes a by 0.38%, b by 0.32% and c by 0.34%, and the angles too.", "The r²SCAN+rVV10 gap changes by +31 meV when squeezed and by −30 meV when stretched, so dE/d ln V is −1.52 eV and dE/dP is 140.3 meV per GPa.", "The least direct gap changes by +42 meV when squeezed and by −40 meV when stretched, so its dE/d ln V is −2.03 eV and its dE/dP is 187.5 meV per GPa.", "The remaining notes are on the crystal's structure and ground state.", "The crystal's relaxation moved far from the starting structure.", "Its volume ends 16% smaller and its cell's a ends 7% shorter than in the measured structure from which it began. The calculation leaves out thermal and zero-point expansion."]}, "run_times": {"this_property": ["r²SCAN+rVV10 relaxation in a fixed cell, 9 runs (32 atoms, 96 k-points): from 19 s (2 steps) to 1.9 min (5 steps) on 16 vCPUs (Intel Xeon), summing to 6.5 min.", "r²SCAN+rVV10 single point with band energies, 3 runs (32 atoms, 24 k-points): from 12 s (bands at 33 k-points) to 19 s (bands at 35 k-points) on 16 vCPUs (Intel Xeon), summing to 45 s.", "Together these used 1.9 vCPU-hours."]}}